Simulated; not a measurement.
{"formula": "TiGeTe6", "space_group": "C2/m", "property": "Seebeck coefficient against doping and temperature", "of": {"carriers": "holes"}, "method": {"name": "Boltzmann equation at a constant relaxation time, on r²SCAN's bands with spin–orbit coupling and without rVV10", "program": "The DFT code and BoltzTraP2 26.3.1", "known_error": "In our tests on 18 doped crystals with gaps under 1 eV in r²SCAN, it missed 76 measured coefficients by 24 μV/K in the median, and nine in ten by under 100. Our checks add no k-points between the lines that a note describes, so a value can occasionally be off by several times what they show, above all where many bands cross near an edge, as in a supercell."}, "notes": ["The undoped values hang on the gap, and the coefficient above all on the assumption that electrons and holes have the same relaxation time. At 300 K they hold only for a perfect crystal, since a real one's defects can outnumber so few carriers.", "Each mass is that of one parabolic band with as many holes and the same conductivity or Seebeck coefficient. Those are of the holes alone, and count the undoped crystal's own among them.", "While one sign of carrier conducts, the coefficient depends on how the relaxation time changes with energy, and not on its length. The second set of values has scattering in proportion to the density of states, which in doped crystals missed measurements by more, nearly always falling short, and sometimes had the wrong sign.", "The highest power factor is sought among the dopings of 10¹⁷ to 10²¹ per cm³ that give the coefficient the carriers' own sign, and leave the Fermi level within 0.5 eV of the gap.", "Doping only moves the Fermi level in the static crystal's bands, which is crude at 10²¹ per cm³. Phonon drag and polarons are left out, and whether the crystal can be so doped or so heated isn't calculated."], "caution": "Some of these results are doubtful; see the notes after them.", "values": {"net_doping_per_cm3": [1e+18, 1e+19, 1e+20, 1e+21], "seebeck_coefficient_microvolt_per_K": {"300 K": [522, 328, 143, 7], "600 K": [13, 278, 203, 34], "900 K": [-8, 42, 198, 66]}, "seebeck_coefficient_with_scattering_by_density_of_states_microvolt_per_K": {"300 K": [464, 275, 96, 3], "600 K": [-72, 192, 160, 9], "900 K": [-21, 16, 154, 26]}, "seebeck_coefficient_by_axis_microvolt_per_K": {"best conducting": {"300 K": [510, 316, 134, 18], "600 K": [77, 293, 190, 48], "900 K": [-24, 28, 188, 83]}, "second": {"300 K": [541, 347, 156, -8], "600 K": [-30, 270, 217, 8], "900 K": [null, null, 209, 32]}, "third": {"300 K": [532, 344, 158, 34], "600 K": [-202, 161, 235, 103], "900 K": [-141, -92, 208, 144]}}, "conductivity_over_relaxation_time_1e18_per_ohm_m_s": {"300 K": [0.073, 0.72, 6.8, 28], "600 K": [0.45, 0.71, 5.2, 27], "900 K": [2.1, 2.2, 4.5, 24]}, "conductivity_over_relaxation_time_by_axis_1e18_per_ohm_m_s": {"best conducting": {"300 K": [0.13, 1.3, 12, 44], "600 K": [0.66, 1.1, 8.4, 42], "900 K": [3.1, 3.1, 6.8, 38]}, "second": {"300 K": [0.079, 0.8, 8.2, 37], "600 K": [0.63, 0.91, 6.8, 34], "900 K": [3.0, 3.1, 6.2, 30]}, "third": {"300 K": [0.0055, 0.055, 0.55, 3.6], "600 K": [0.073, 0.077, 0.5, 4.2], "900 K": [0.39, 0.37, 0.56, 4.5]}}, "undoped_seebeck_coefficient_microvolt_per_K": {"300 K": -95, "600 K": -41, "900 K": -13}, "undoped_seebeck_coefficient_with_scattering_by_density_of_states_microvolt_per_K": {"300 K": -354, "600 K": -110, "900 K": -25}, "undoped_seebeck_coefficient_by_axis_microvolt_per_K": {"best conducting": {"300 K": 42, "600 K": 26, "900 K": -30}, "second": {"300 K": -209, "600 K": -84, "900 K": null}, "third": {"300 K": -423, "600 K": -242, "900 K": -146}}, "undoped_conductivity_over_relaxation_time_1e18_per_ohm_m_s": {"300 K": 0.0065, "600 K": 0.46, "900 K": 2.1}, "undoped_conductivity_over_relaxation_time_by_axis_1e18_per_ohm_m_s": {"best conducting": {"300 K": 0.0098, "600 K": 0.65, "900 K": 3.1}, "second": {"300 K": 0.0087, "600 K": 0.64, "900 K": 2.9}, "third": {"300 K": 0.0011, "600 K": 0.078, "900 K": 0.39}}, "undoped_carriers_of_each_sign_per_cm3": {"300 K": 3.8e+16, "600 K": 3.7e+18, "900 K": 2.5e+19}, "fermi_level_below_the_valence_band_top_eV": {"300 K": [-0.09, -0.03, 0.04, 0.23], "600 K": [-0.17, -0.12, 0.0, 0.22], "900 K": [-0.17, -0.16, -0.05, 0.2]}, "conductivity_mass_in_electron_masses": {"300 K": [0.39, 0.39, 0.42, 0.99], "600 K": [0.5, 0.5, 0.54, 1.1], "900 K": [0.66, 0.66, 0.69, 1.2]}, "seebeck_mass_in_electron_masses": {"300 K": [1.3, 1.3, 1.2, null], "600 K": [1.1, 1.1, 1.1, 0.57], "900 K": [null, 1.0, 0.99, 0.75]}, "highest_power_factor_over_relaxation_time_1e10_W_per_m_K2_s": {"300 K": 14, "600 K": 22, "900 K": 24}, "doping_at_that_power_factor_per_cm3": {"300 K": 8e+19, "600 K": 1e+20, "900 K": 2e+20}, "seebeck_coefficient_at_that_power_factor_microvolt_per_K": {"300 K": 160, "600 K": 181, "900 K": 161}, "gap_of_these_bands_eV": 0.33}, "structure": {"cell": {"a": 14.289, "b": 3.916, "c": 17.631, "beta": 104.96}, "sites": [["Ti", "4i", 0.2357, 0, 0.2598], ["Ge", "4i", 0.2203, 0, 0.4066], ["Te", "4i", 0.0893, 0, 0.1163], ["Te", "4i", 0.1281, 0, 0.6545], ["Te", "4i", 0.1831, 0, 0.8202], ["Te", "4i", 0.3456, 0, 0.9812], ["Te", "4i", 0.3746, 0, 0.5361], ["Te", "4i", 0.4149, 0, 0.7459]], "relaxed_in": "r²SCAN+rVV10", "starting_structure": "a calculated one from the Materials Project"}, "ground_state": {"method": "r²SCAN+rVV10", "program": "dft", "energy_above_hull_meV_per_atom": 0, "magnetic_order": "none"}, "notes_on_the_results": {"notes": ["The undoped crystal's own electrons and holes change the coefficient by 10 μV/K or more up to 10¹⁹ per cm³ at 600 K and up to 10²⁰ at 900 K, and the second set's often at heavier doping and lower temperature too. Those values, of which some even have their sign reversed, hang on the gap, and on giving electrons and holes the same relaxation time. r²SCAN usually makes a gap too narrow. HSE06 gives these bands a gap of 0.48 eV.", "The bands have a gap of 0.33 eV, against a gap of 0.39 eV without spin–orbit coupling.", "The sums count the calculated bands' states within 1.2 eV of the band edges, with BoltzTraP2's limit on the Fermi function's argument (fd._FD_XMAX) set to 60. For the second set, our script finds the mean squared velocity at each energy in bins of 0.005 meV, on up to eight randomly shifted k-meshes.", "BoltzTraP2 interpolated the bands from 1,969 k-points that symmetry leaves distinct, and misses further points near the edges by about 1 meV. The crystal's lattice planes lie up to 17.0 Å apart, so each k-point near a band edge was put on a line of 16 across the zone, at right angles to those planes. As a check, the sums were repeated with lines of half as many, and with a Fourier series that is smoother from one line to the next, each time with other random shifts. That changes the given tables of Seebeck coefficients and conductivities by 3% or less, with a coefficient's size taken as at least 86 μV/K and at most 500. Any that it changes by over 5%, or doesn't give, is null, as is an axis's coefficient wherever its conductivity is. So is any mass or power factor that rests on one, or itself changes by over 10%, or whose best doping isn't settled. A Seebeck mass is also null where the coefficient is under 10 μV/K in size.", "The values without an axis are for grains of all orientations side by side. In so low a symmetry the axes are the conductivity's principal ones, which are found anew at each doping and temperature. It can conduct under 5% as well along the third as it does at best, so the coefficient there is of little use, and a few carriers of the other sign can set it.", "The remaining notes are on the crystal's structure and ground state.", "In r²SCAN+rVV10, a gap as narrow as this crystal's is often half the real one, or less."]}, "run_times": {"this_property": ["r²SCAN single point (16 atoms, 24 k-points): 12 s on 4 vCPUs (AMD EPYC).", "r²SCAN single point (16 atoms, 90 k-points): 7 s on 16 vCPUs (AMD EPYC).", "r²SCAN single point with band energies, 4 runs (16 atoms, 60 k-points): from 11 s (bands at 11 k-points) to 37 s (bands at 88 k-points) on 16 vCPUs (AMD EPYC), summing to 91 s.", "r²SCAN+SOC single point with band energies, 5 runs (16 atoms, 48 k-points): from 41 s (bands at 32 k-points) to 2.9 min (bands at 143 k-points) on 16 vCPUs (AMD EPYC), summing to 10 min.", "r²SCAN+SOC single point with band energies, 10 runs (16 atoms, 48 k-points): from 2.5 min to 13 min (both of those: bands at 150 k-points) on 16 vCPUs (Intel Xeon), summing to 58 min.", "BoltzTraP2, band interpolation and Boltzmann transport, 3 runs (16 atoms, 17 bands): from 48 s (1,149 irreducible k-points) to 77 s (1,969 irreducible k-points) on 4 vCPUs (AMD EPYC), summing to 3.0 min.", "Together these used 19 vCPU-hours."]}}